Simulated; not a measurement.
{"formula": "LaS", "space_group": "Fm-3m", "property": "the optical frequencies, with the atoms that move in each", "method": {"name": "lattice dynamics at Γ, starting from the crystal as relaxed in SCAN", "program": "VASP 6.6.1", "run_in": "SCAN", "as_run": ["VASP calculated the vibrations at Γ from displacements in SCAN, for the relaxed crystal."], "in_general": "The harmonic frequencies at the zone centre of the primitive cell are calculated in the ground state's own method and magnetic order, for a metal or an insulator. They leave out the longitudinal shift, anharmonicity and the rest of the zone, so they can't show that a crystal is stable. Against 15 or more crystals' measurements, r²SCAN's and HSE06's highest frequency was typically 2 or 3% off, more if soft. Our DFT code gives the force constants, or VASP the forces on displaced atoms, from which our own scripts take them. The scripts impose the crystal's symmetry and the acoustic sum rule, and find the modes."}, "notes": ["VASP calculated the vibrations at Γ from displacements in SCAN, for the relaxed crystal."], "values": {"lowest_optical_vibration_at_Γ_in_cm⁻¹": 257, "highest_vibration_at_Γ_without_the_longitudinal_shift_in_cm⁻¹": 257}, "structure": {"cell": {"a": 5.879}, "sites": [["La", "4a", 0, 0, 0], ["S", "4b", 0.5, 0.5, 0.5]], "relaxed_in": "SCAN", "starting_structure": "a measured one from the Crystallography Open Database"}, "notes_on_the_results": {"notes": ["Optical vibrations at Γ in cm⁻¹: 257 (×3). Its kinetic energy is 81% S and 19% La.", "Each element's frequency in cm⁻¹, if one of its atoms moved in every primitive cell, all in step, with the other atoms held, as a root mean square over sites and directions: La 111 and S 231. The root mean square of all the frequencies at Γ, with the three acoustic ones as zero, is 182 cm⁻¹."]}, "run_times": {"this_calculation": ["VASP, SCAN forces in one displaced cell for Γ phonons, 4 runs (2 atoms, 16×16×16 k-mesh): 65 to 86 s each on 16 vCPUs, summing to 5.0 min."]}}